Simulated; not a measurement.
{"formula": "RbSn2Br5", "space_group": "I4/mcm", "property": "point defect", "of": {"defect": "Br vacancy", "site": ["Br", "16l", 0.1605, 0.6605, 0.364]}, "method": {"name": "DD-RSH-CAM supercell at one k-point, with the atoms held where r²SCAN+rVV10 left them after a search in PBEsol, and corrected for its size", "program": "VASP 6.6.1, with our DFT code for the band gap and the permittivities, and pydefect 0.10.1 for the correction", "known_error": "Seven anion vacancies' levels were 0.2 eV from measured ones on average."}, "notes": ["VASP then ran DD-RSH-CAM on four of the defect's structures and on the perfect cell, with the atoms held. Those are the states that were stable in r²SCAN or might become so, and the hybrid hasn't tested any other charge. The valence-band top is the perfect cell's highest level, moved by r²SCAN's step from its k-point to the true top, and the gap of 3.7 eV is DD-RSH-CAM's by our DFT code. These values leave out spin–orbit coupling, which narrows the ground state's gap by 0.06 eV. DD-RSH-CAM's share of exact exchange falls from 100% at short range to 22% at long range, which is the inverse of the crystal's electronic permittivity, and is half way between at 0.4 Å.", "The remaining notes are on the crystal's structure and ground state.", "The gap of a halide in r²SCAN+rVV10 is typically 25 to 35% too narrow, by our tests."], "caution": "Some of these results are doubtful; see the notes after them.", "structure": {"cell": {"a": 8.355, "c": 14.604}, "sites": [["Rb", "4a", 0, 0, 0.25], ["Sn", "8h", 0.1777, 0.6777, 0], ["Br", "4c", 0, 0, 0], ["Br", "16l", 0.1605, 0.6605, 0.364]], "relaxed_in": "r²SCAN+rVV10", "starting_structure": "a calculated one from the Materials Project"}, "values": {"host_band_gap_eV": 3.72, "stable_charges": [1, -1], "transition_levels": [{"charges": "+1/-1", "above_valence_band_eV": 3.11, "below_conduction_band_eV": 0.61}]}, "ground_state": {"method": "r²SCAN+rVV10", "program": "our DFT code", "energy_above_hull_meV_per_atom": 0, "magnetic_order": "none"}, "notes_on_the_results": {"notes": ["Charges from +1 to −1 were calculated, in a supercell of 64 atoms whose images lie 11.8 Å apart. There, at one mean-value k-point, away from Γ, VASP relaxed nine defect structures with PBEsol, and then, with r²SCAN+rVV10, the best at each charge that the defect held. A relaxation stops, often at its first step in the second functional, once it is predicted to gain under 4 meV more in the first or 8 meV in the second, and that gain is counted. One that runs out of steps may have up to 50 meV left. The size correction (after Kumagai and Oba) uses a static permittivity taken as 7 to 179 by axis. In our DFT code's perturbation theory with r²SCAN a polar vibration is too near zero in frequency to fix the permittivity, and that vibration is taken as real and very soft. Of two sites it is on the one that is lowest at a charge of +1, by 0.14 eV in PBEsol. Its other charges were started only there, and on another site its levels may differ.", "As the Fermi level rises through the gap, the defect's charge goes from +1 to −1. (+1/−1) lies 3.11 eV above the valence-band top and 0.61 eV below the conduction-band bottom. It takes more than one electron at once (negative U), and there the charge 0 lies 0.14 eV higher.", "Counting from the valence-band top, the study from r²SCAN+rVV10's energies, in HSE06's gap of 3.0 eV, has (+1/0) at 2.40 eV; (0/−1) unsettled at 2.71 eV. That puts (+1/0) 0.63 eV below HSE06's conduction-band bottom. That study's energy at a charge of 0 isn't plain r²SCAN's, whose self-interaction tends to spread a carrier. The trapped electron's energy is taken from its orbital, as calculated in the same structure without that carrier.", "At a charge of +1, its nearest Sn (at first 2.76 Å away) moves about 0.6 Å outwards. At a charge of −1, its nearest Sn (at first 2.76 Å away) moves about 0.75 Å inwards.", "With self-interaction taken out, the study in r²SCAN traps an electron 0.63 eV from the conduction-band bottom, at a charge of 0. Methods can differ by half an eV or more on such a carrier, even on one structure."]}, "run_times": {"this_property": ["Our DFT code, r²SCAN DFPT permittivity and Born charges with their ground state (16 atoms, 32 k-points, further k-points of its own for the field's response): 12 s on 16 vCPUs (AMD EPYC).", "Our DFT code, RPA@r²SCAN dielectric matrix at one q-point with its ground state (16 atoms, 1 k-point, 2,126 empty bands, 100 eV screening cutoff): 1.8 min on 16 vCPUs (Intel Xeon).", "Our DFT code, DD-RSH-CAM single point (16 atoms, 16 k-points): 46 s on 16 vCPUs (AMD EPYC).", "Our DFT code, DD-RSH-CAM's screened stand-in single point with band energies (16 atoms, 16 k-points, bands at 2 k-points): 58 s on 16 vCPUs (AMD EPYC).", "Our DFT code, r²SCAN single point, 2 runs (16 atoms): 10 s (16 k-points) and 15 s (75 k-points) on 4 vCPUs (AMD EPYC).", "Our DFT code, r²SCAN single point with band energies (16 atoms, 16 k-points, bands at 38 k-points): 8 s on 16 vCPUs (AMD EPYC).", "Our DFT code, r²SCAN single point with band energies, 4 runs (16 atoms, 16 k-points): from 12 s to 17 s (both of those: bands at 15 k-points) on 4 vCPUs (AMD EPYC), summing to 58 s.", "Our DFT code, HSE06 single point with band energies (16 atoms, 16 k-points, bands at 2 k-points): 84 s on 16 vCPUs (AMD EPYC).", "Our DFT code, r²SCAN single point with band energies (16 atoms, 75 k-points, bands at 4 k-points): 13 s on 4 vCPUs (AMD EPYC).", "Our DFT code, r²SCAN DFPT Γ-point phonons, permittivity and Born charges with their ground state (16 atoms, 32 k-points, further k-points of its own for the field's response): 45 s on 16 vCPUs (Intel Xeon).", "pydefect, finite-size charge corrections, 17 runs: 2 to 6 s each on 4 vCPUs (AMD EPYC), summing to 62 s.", "Its runs, timed or not, include those on the perfect crystal, and the semilocal search for the defect's structures."]}}